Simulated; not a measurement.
{"formula": "Tl2Cu2GeTe4", "space_group": "Fmm2", "property": "optical response and colour of a metal", "method": {"name": "r²SCAN+rVV10", "program": "dft", "known_error": "In our tests on 21 metals, its reflectance near 633 nm missed the measured one by 4 percentage points in the median, but by 19 to 28 in copper, TiN and AuAl₂, and in an earlier test by 38 in VN."}, "notes": ["The spectrum is that of independent particles, without local fields or spin–orbit coupling. The free electrons' damping isn't calculated, but taken as 0.1 eV. The transitions between bands are smeared by 0.1 eV, and their lifetimes, which would smooth peaks and dips, are left out.", "A reflectance is a flat surface's at normal incidence, and the colour is that of its mirror reflection in daylight. They and ε are means over polarisations. The film is free-standing and has that mean ε, and the sunlight is AM1.5G. The sphere is far smaller than the wavelength, and a value for a range is a mean over photon energy. The dip is the lowest clear local minimum from 390 to 750 nm, and its place is only rough.", "r²SCAN+rVV10 puts the filled d bands of Cu too high, so any transitions from them begin too low, in a true metal by some tenths of an eV.", "The remaining notes are on the crystal's structure and ground state.", "r²SCAN+rVV10 puts Cu's and Ag's filled d levels too high, so such a compound's gap is typically 0.6 to 1.1 eV too narrow, and can close."], "caution": "Some of these results are doubtful; see the notes after them.", "structure": {"cell": {"a": 11.61, "b": 12.037, "c": 7.017}, "sites": [["Tl", "8b", 0.25, 0.25, 0], ["Cu", "8d", 0.1137, 0, 0.0851], ["Ge", "4a", 0, 0, 0.5024], ["Te", "8c", 0, 0.1654, 0.2553], ["Te", "8d", 0.1762, 0, 0.7357]], "relaxed_in": "r²SCAN+rVV10", "starting_structure": "a calculated one, made by putting other elements into a structure from the Materials Project or the Crystallography Open Database and relaxing it with the learned potential PET-OMat"}, "values": {"unscreened_plasma_energy_of_free_electrons_eV": null, "polarisation_of_plasmon_and_onset": "none, as they are those of the mean ε", "lowest_plasmon_eV": null, "interband_onset_eV": null, "reflectance_percent": {"450 nm": 41, "550 nm": 41, "633 nm": 41, "650 nm": 42}, "permittivity_at_633_nm": {"ε1": 12, "ε2": 13}, "dip_in_reflectance": {"wavelength_nm": 500, "reflectance_percent": 39}, "interband_ε2": {"0.5 eV": 2.4, "0.75 eV": 5.9, "1 eV": 8.5, "1.25 eV": 12, "1.5 eV": 12, "2 eV": 13, "3 eV": 15, "5 eV": 9.2}, "colour_CIELAB": {"L*": 70, "a*": 2, "b*": -1, "C*": 2}, "sunlight_absorbed_by_an_opaque_piece_percent": 58, "daylight_through_a_10_nm_film_percent": 33, "width_of_hyperbolic_range_eV": 0.0, "absorption_of_a_small_sphere_in_water_um2_per_um3": {"400 to 700 nm": 8.8, "700 to 1350 nm": 3.1}, "mean_interband_ε2_from_800_to_2500_nm": 8.6}, "ground_state": {"method": "r²SCAN+rVV10", "program": "dft", "energy_above_hull_meV_per_atom": 21, "magnetic_order": "none"}, "notes_on_the_results": {"notes": ["In this method it is a semimetal, whose few free carriers depend on how the Fermi level is smeared. Their plasma energy comes out about 0.2 eV (0.2 along a, 0.1 along b and 0.2 along c), which is too rough to count as a value, and the plasmon gets none either.", "Up to 8 eV, the mean ε₂ of the transitions between bands has a local peak of 17 at 3.5 eV. It is already over 1 at 0.3 eV, the lowest energy that is looked at, so no onset is given.", "At 633 nm, depending on the polarisation, it reflects 44% along a, 37% along b and 43% along c, a contrast of 7 points.", "The absorption of a small sphere of it in water has no strong, clear peak between 0.5 and 5 eV, but rises to 55 μm² per μm³ by 5 eV. The sphere's plasmon needs ε₁ near −3.5 and a small ε₂.", "From 3.95 eV to 4.06 eV, ε₁ is negative for one polarisation and positive for another, and that is the widest of several such stretches. But to count as hyperbolic it has to be larger in size than ε₂ in both, and no such range is 0.05 eV wide. Within that stretch it comes nearest at 4.00 eV, where ε is −0.63 + 14i along a, 0.65 + 14i along b and −0.11 + 15i along c."]}, "run_times": {"this_property": ["r²SCAN+rVV10 single point with independent-particle optics (9 atoms, 135 k-points, 139 bands, k·p interpolation between the k-points): 2.7 min on 4 vCPUs (Intel Xeon)."]}}